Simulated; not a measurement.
{"formula": "Ta2Ru3Rh3", "space_group": "Pmmm", "property": "Bader charges", "method": {"name": "r²SCAN, with Bader's analysis of the density", "program": "our DFT code", "known_error": "In our tests on over 100 crystals, our DFT code's and VASP's mean charges of an element differed by 0.01 e in the median, and by about 0.3 e at most, in perchlorates, where our DFT code's match a calculation with all the electrons."}, "notes": ["Sites are numbered by element in the order of the structure's list, and are given only where an element's atoms differ by 0.05 e or more.", "A Bader charge is not an oxidation state: in a salt it's usually smaller, and in an alloy it also counts how the atoms share the space.", "Our own script averages the atoms' charges, and gives any maximum of the density on a bond between two like atoms of a non-metal or metalloid to those atoms.", "Electrons between the atoms, as in an electride, count as an atom's unless the density has a maximum there.", "The values leave out spin–orbit coupling."], "caution": "The crystal's structure or ground state is in some doubt; see the notes after the results.", "values": {"mean_charges_e": {"Ta": 1.51, "Ru": -0.39, "Rh": -0.61}, "charges_of_unlike_sites_e": {"Ru1": -0.41, "Ru2": -0.36, "Ru3": -0.42}, "mean_basin_volumes_Å3": {"Ta": 12.1, "Ru": 15.2, "Rh": 15.3}}, "structure": {"cell": {"a": 3.862, "b": 3.872, "c": 7.734}, "sites": [["Ta", "2q", 0, 0, 0.2491], ["Ru", "1b", 0.5, 0, 0], ["Ru", "1d", 0.5, 0, 0.5], ["Ru", "1e", 0, 0.5, 0], ["Rh", "1g", 0, 0.5, 0.5], ["Rh", "2t", 0.5, 0.5, 0.251]], "relaxed_in": "r²SCAN", "starting_structure": "a calculated one from the Alexandria database"}, "ground_state": {"method": "r²SCAN", "program": "our DFT code", "energy_above_hull_meV_per_atom": 27, "magnetic_order": "ferromagnetic", "kind_of_order_is_decided_in_this_method": false}, "notes_on_the_results": {"notes": ["The remaining notes are on the crystal's structure and ground state.", "The magnetic order is undecided, since the lowest states are too close to rank with confidence. DFT often gives a metal weak moments that the real one lacks, so this one's may not be real."]}, "run_times": {"this_property": ["Our DFT code, r²SCAN single point with Bader charges (8 atoms, 800 k-points, spin-polarised): 51 s on 16 vCPUs (AMD EPYC)."]}}